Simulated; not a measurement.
{"what": "The passage of one Zr atom through monolayer 1T-PtSe₂ with one Se vacancy in the upper face.", "series": ["Metals through monolayer 1T-PtSe₂ with one Se vacancy in the upper face (the metal changes)", "Zr through openings in monolayer 1T-PtSe₂ (the opening changes)", "Zr through sheets with one chalcogen vacancy in the upper face (the sheet changes)"], "method": "Plane-wave PAW DFT in our DFT code, with a smooth cutoff about 570 eV, Gaussian smearing of 0.01 eV, a dipole correction and a search for lower electronic states at each minimum and top. Structures, and every value that names no other method, are from r²SCAN+rVV10 on Γ alone, at its own lattice constant. The values of HSE06+rVV10, rev-vdW-DF2, RPBE are single points at those structures, and not their own minima or saddles. HSE06's rVV10 has our DFT code's own fitted damping. RPBE has no dispersion. Each value under energies includes the change that r²SCAN+rVV10 gave on a Γ-centred 3×3 k-mesh. The periodic cell is neutral, with one guest, and the sheet free-standing, with no substrate, metal film or field. Energies are static, with no zero-point or thermal terms, and with collinear spin and no spin–orbit coupling.", "search": "The learned potential PET-MAD-S 1.6 proposed the structures: it dropped the atom on up to ten spots of each face (or of one, where they're alike) and put it at 16 random places in the sheet, all within 2.7 Å of the defect's middle, and relaxed 13 ways through, of which 1 had its minima relaxed in DFT. The minima and tops given here were then relaxed in r²SCAN+rVV10, with every atom free and the cell fixed, the tops by a climbing elastic band. The atom was also dropped into the widest channel in r²SCAN+rVV10 itself. The path is the lowest over all those hops, which may be joined through copies by symmetry. Hops that looked far lower than the highest weren't climbed. No path was tried on which the atom stays behind in place of one of the sheet's, so a lower route may exist.", "lab_check": "The barriers are unchecked, as we found no measured one for a metal's passage through a known opening. Against related measurements, mostly on supported sheets or bulk crystals, r²SCAN+rVV10 missed two of our marks. Taking a top under the free atom's energy plus 0.3 eV as passable, it gave 4 of 5 reported outcomes (3 of them inferred with DFT's help), but not the only one that was blocked, Au at bilayer silica. For K on graphene it gave a binding 46% (0.46 eV) stronger, and a height just over 7% lower, than those on graphite, against marks of 25% and 7%. It met our marks on 6 bond lengths in graphene's holes (1.2% off on average; 4 are EXAFS fits of N-doped carbon powders) and on adatoms' sites and magnetism (5 of 6 right, but not Co's site).", "known_errors": "The search can miss a lower path or minimum. A second one, with other random starts and twice the effort, moved 5 of 58 random cases' barriers by over 0.1 eV: one down by 0.4 eV (53%), and four up by 8 to 14%. Another learned potential led DFT to a barrier over 0.1 eV lower in 2 of 27 (by 4 to 5%), and to such a deeper minimum in 1 of 28 (by 7% of its binding). Cells about twice as large moved 10 barriers by 0.05 eV on average (1.5% of their mean, but 45% of the smallest), and their binding energies by up to 7%, though the cases that depend most on the k-mesh weren't among them. In 4 cases VASP, on the same structures, differed by up to 0.02 eV in the barrier (at most 8%) and up to 0.13 eV in the binding energy (29% of that one).", "definitions": "A minimum counts if the guest has pulled none of the sheet's atoms from its place and lies within 3.5 Å of the defect's axis, or else only where no other was found. A landing is the lowest such one that an atom dropped from that side relaxed into, which can lie within the sheet, or at which the proposed paths stopped at over 1.8 Å from the middle on that side, if the way from there has the same top. A barrier is the path's top over that landing, so it leaves out the energy to get away again afterwards. The binding energy is the free atom's and the empty sheet's, less that of the deepest minimum that counts, which needn't lie on the path. A height is over the sheet's middle plane, as that lies about the atom. The solid metal is hcp Zr.", "doubts": ["Some of these results are doubtful; see the notes after them."], "empty_sheet": {"cell": "Pt16Se31", "unstrained_lattice_constant_A": 3.684, "faces_are_alike": false, "widest_straight_channel_radius_to_the_nuclei_A": 2.09, "cell_moment_muB": {"r²SCAN+rVV10": 0.0, "HSE06+rVV10": 0.0, "rev-vdW-DF2": 0.0, "RPBE": 0.0}, "highest_filled_and_lowest_empty_level_from_the_upper_vacuum_eV": {"r²SCAN+rVV10": [-5.75, -4.65], "HSE06+rVV10": [-5.93, -4.52]}, "about": "This is the lowest form that was found from starts near the plain cut. One whose atoms have hopped to other sites could be lower.", "largest_move_as_the_opening_relaxed_A": 0.09}, "free_atom_moment_muB": {"r²SCAN+rVV10": 4.0, "HSE06+rVV10": 4.0, "rev-vdW-DF2": 2.0, "RPBE": 2.0}, "outcome": "In r²SCAN+rVV10 the cell's moment is 0 μB at the upper landing and 2 at the top, so the barrier assumes that the spin changes freely on the way.", "energies": {"barrier_from_above_eV": {"r²SCAN+rVV10": 3.64, "HSE06+rVV10": 3.82, "rev-vdW-DF2": 3.17, "RPBE": 2.91}, "barrier_from_below_eV": {"r²SCAN+rVV10": 0.18, "HSE06+rVV10": 0.25, "rev-vdW-DF2": 0.14, "RPBE": 0.14}, "binding_energy_eV": {"r²SCAN+rVV10": 7.55, "HSE06+rVV10": 7.9, "rev-vdW-DF2": 7.54, "RPBE": 6.51}, "top_over_the_free_atom_eV": {"r²SCAN+rVV10": -3.91, "HSE06+rVV10": -4.08, "rev-vdW-DF2": -4.37, "RPBE": -3.6}, "deepest_minimum_over_the_solid_metal_eV": {"r²SCAN+rVV10": -1.6}, "top_over_the_solid_metal_eV": {"r²SCAN+rVV10": 2.05}}, "agreement": {"barrier_from_above": "The 4 functionals span 0.91 eV (25% of r²SCAN+rVV10's value), and agree on the sign.", "binding_energy": "The 4 functionals span 1.39 eV (18% of r²SCAN+rVV10's value), and agree on the sign.", "top_over_the_free_atom": "The 4 functionals span 0.77 eV (20% of r²SCAN+rVV10's value), and agree on the sign."}, "rates": {"about": "log₁₀ of the passages a second of an atom at the upper landing, by Arrhenius's law with an assumed, and not calculated, attempt frequency of 10¹³ per second. It leaves out getting away on the far side, and the atom's leaving by easier ways.", "at_100_C": {"r²SCAN+rVV10": -36.2, "HSE06+rVV10": -38.6, "rev-vdW-DF2": -29.8, "RPBE": -26.3, "spread_in_decades": 12.3}, "at_400_C": {"r²SCAN+rVV10": -14.3, "HSE06+rVV10": -15.6, "rev-vdW-DF2": -10.7, "RPBE": -8.8, "spread_in_decades": 6.8}}, "landing_from_above": {"height_A": 1.22, "nearest_neighbours_A": {"Pt": [2.51, 2.51, 2.51]}, "guest_hirshfeld_moment_muB": 0.0, "guest_bader_charge_e": 1.75, "largest_move_of_a_sheet_atom_A": 0.26, "cell_moment_muB": {"r²SCAN+rVV10": 0.0, "HSE06+rVV10": 0.0, "rev-vdW-DF2": 0.0, "RPBE": 0.0}, "highest_filled_and_lowest_empty_level_from_the_upper_vacuum_eV": {"r²SCAN+rVV10": [-5.49, -4.07], "HSE06+rVV10": [-5.72, -3.93]}}, "landing_from_below": {"height_A": -2.27, "nearest_neighbours_A": {"Se": [2.45, 2.45, 2.45], "Pt": [3.02, 3.02, 3.02]}, "guest_hirshfeld_moment_muB": 0.01, "guest_bader_charge_e": 1.71, "largest_move_of_a_sheet_atom_A": 0.31, "cell_moment_muB": {"r²SCAN+rVV10": 2.0, "HSE06+rVV10": 2.0, "rev-vdW-DF2": 2.0, "RPBE": 2.0}, "highest_filled_and_lowest_empty_level_from_the_upper_vacuum_eV": {"r²SCAN+rVV10": [-5.14, -4.66], "HSE06+rVV10": [-5.39, -4.55]}}, "top_of_the_path": {"height_A": -2.21, "nearest_neighbours_A": {"Se": [2.45, 2.46, 2.47], "Pt": [2.94, 3.02, 3.04]}, "guest_hirshfeld_moment_muB": 0.04, "guest_bader_charge_e": 1.71, "largest_move_of_a_sheet_atom_A": 0.57, "cell_moment_muB": {"r²SCAN+rVV10": 2.0, "HSE06+rVV10": 2.0, "rev-vdW-DF2": 2.0, "RPBE": 2.0}, "about_the_moments": "On the finer k-mesh r²SCAN+rVV10 gives the cell 0.0 μB, so these moments, and the splitting of any levels, come partly from the coarser one.", "highest_filled_and_lowest_empty_level_from_the_upper_vacuum_eV": {"r²SCAN+rVV10": [-5.12, -4.79], "HSE06+rVV10": [-5.39, -4.69]}, "energy_of_bending_the_sheet_alone_eV": 1.78}, "lower_minimum_with_an_atom_of_the_sheet_out_of_its_place": {"under_the_deepest_that_counts_eV": 1.2, "height_A": -0.19, "from_the_axis_A": 2.36, "nearest_neighbours_A": {"Pt": [2.56], "Se": [2.64, 2.66, 2.7, 2.72, 2.8]}, "sheet_bonds_opened": ["Pt–Se from 2.47 to 3.47 Å", "Pt–Se from 2.50 to 3.68 Å", "Pt–Se from 2.52 to 5.22 Å", "Pt–Se from 2.47 to 3.52 Å", "Pt–Se from 2.50 to 3.61 Å"], "sheet_bonds_made": ["Pt–Pt from 3.62 to 2.58 Å", "Pt–Pt from 3.62 to 2.58 Å"]}, "path": {"about": "From above to below, in r²SCAN+rVV10, without the finer mesh. Energies count from the landing from above, and the images' include the smearing's entropy.", "steps": [{"minimum_eV": 0.0, "height_A": 1.22, "nearest_neighbours_A": {"Pt": [2.51, 2.51, 2.51]}}, {"hop": "not climbed, as it looked far lower than the highest"}, {"minimum_eV": 0.52, "height_A": 0.12, "nearest_neighbours_A": {"Pt": [2.49, 2.69, 2.69], "Se": [2.61, 2.61]}}, {"hop": "climbed", "top_eV": 3.39, "images_height_A": [0.12, -0.2, -0.48, -0.96, -1.65, -2.21, -2.27], "images_eV": [0.52, 0.92, 1.41, 2.15, 2.75, 3.39, 3.25], "images_cell_moment_muB": [2.0, 2.0, 0.0, 2.0, 2.0, 2.0, 2.0]}, {"minimum_eV": 3.25, "height_A": -2.27, "nearest_neighbours_A": {"Se": [2.45, 2.45, 2.45], "Pt": [3.02, 3.02, 3.02]}}], "crosses_this_far_from_the_axis_A": 0.9}, "structures": {"about": "Cartesian positions in Å, from r²SCAN+rVV10, of the guest and of 24 of the sheet's atoms about its way.", "cell": [[14.737, 0.0, 0.0], [-7.368, 12.763, 0.0], [0.0, 0.0, 17.0]], "empty": ["Pt -1.81 1.04 -0.08", "Se -1.84 -1.06 -1.37", "Se -1.80 3.12 1.31", "Se -3.71 2.14 -1.32", "Pt 1.83 -5.30 0.03", "Pt 0.00 -2.09 -0.08", "Se 1.81 -3.12 1.31", "Se 0.00 -4.29 -1.31", "Pt 1.81 1.04 -0.08", "Se 3.61 0.00 1.31", "Se 1.84 -1.06 -1.37", "Pt 0.00 4.24 -0.02", "Se 1.80 3.13 1.31", "Se 0.00 2.12 -1.37", "Pt 3.67 -2.12 -0.02", "Se 3.67 -4.26 -1.32", "Pt 5.50 1.06 0.03", "Se 5.52 -1.05 -1.32", "Pt 3.67 4.24 0.03", "Se 3.71 2.14 -1.32", "Se 1.85 5.31 -1.32", "Se -3.61 0.00 1.31", "Pt -3.67 -2.12 -0.02", "Se -1.81 -3.12 1.31"], "landing_from_above": ["Zr 0.00 0.00 1.16", "Pt -1.88 1.08 -0.11", "Se -1.85 -1.07 -1.39", "Se -1.81 3.14 1.32", "Se -3.91 2.25 -1.45", "Pt 1.84 -5.33 0.04", "Pt 0.00 -2.17 -0.11", "Se 1.81 -3.14 1.32", "Se 0.00 -4.51 -1.45", "Pt 1.88 1.08 -0.11", "Se 3.62 0.00 1.32", "Se 1.85 -1.07 -1.39", "Pt 0.00 4.25 -0.01", "Se 1.81 3.14 1.32", "Se 0.00 2.14 -1.39", "Pt 3.68 -2.13 -0.01", "Se 3.68 -4.26 -1.30", "Pt 5.53 1.07 0.04", "Se 5.53 -1.05 -1.30", "Pt 3.69 4.26 0.04", "Se 3.91 2.26 -1.45", "Se 1.85 5.32 -1.30", "Se -3.62 0.00 1.32", "Pt -3.68 -2.13 -0.01", "Se -1.81 -3.14 1.32"], "landing_from_below": ["Zr 0.00 0.00 -2.49", "Pt -1.83 1.05 -0.33", "Se -1.99 -1.15 -1.63", "Se -1.83 3.00 1.24", "Se -3.93 2.27 -1.45", "Pt 1.83 -5.31 0.05", "Pt 0.00 -2.11 -0.33", "Se 1.68 -3.08 1.24", "Se 0.00 -4.54 -1.45", "Pt 1.83 1.06 -0.33", "Se 3.51 0.08 1.24", "Se 1.99 -1.15 -1.63", "Pt 0.00 4.28 0.14", "Se 1.83 3.00 1.24", "Se 0.00 2.29 -1.63", "Pt 3.71 -2.14 0.14", "Se 3.70 -4.24 -1.22", "Pt 5.51 1.07 0.05", "Se 5.53 -1.09 -1.22", "Pt 3.68 4.24 0.05", "Se 3.93 2.27 -1.45", "Se 1.82 5.33 -1.22", "Se -3.51 0.08 1.24", "Pt -3.71 -2.14 0.14", "Se -1.68 -3.08 1.24"], "top_of_the_path": ["Zr 0.13 0.03 -2.45", "Pt -1.79 1.08 -0.33", "Se -1.92 -1.11 -1.67", "Se -1.83 3.01 1.26", "Se -3.88 2.26 -1.43", "Pt 1.83 -5.32 0.04", "Pt -0.01 -2.15 -0.36", "Se 1.69 -3.08 1.20", "Se -0.01 -4.57 -1.46", "Pt 1.83 1.08 -0.29", "Se 3.50 0.06 1.22", "Se 1.97 -1.43 -1.78", "Pt -0.01 4.32 0.18", "Se 1.80 3.10 1.35", "Se 0.04 2.33 -1.56", "Pt 3.69 -2.12 0.05", "Se 3.71 -4.27 -1.25", "Pt 5.52 1.07 0.05", "Se 5.54 -1.06 -1.26", "Pt 3.66 4.23 0.08", "Se 3.82 2.22 -1.38", "Se 1.81 5.34 -1.19", "Se -3.50 0.08 1.22", "Pt -3.70 -2.13 0.12", "Se -1.68 -3.08 1.22"]}, "notes_on_the_results": {"doubts": ["The finer k-mesh moved r²SCAN+rVV10's barrier from 3.39 to 3.64 eV, so it probably depends on the cell's size too."]}, "run_times": ["relaxation with r²SCAN+rVV10 in our DFT code (3 atoms): 9 s on 8 vCPUs (AMD EPYC).", "starting structures, relaxed by the learned potential PET-MAD-S 1.6 (47 atoms): 26 s on 4 vCPUs (AMD EPYC).", "r²SCAN+rVV10 relaxations in our DFT code, with searches for lower electronic states, 22 runs (47 to 48 atoms): 102 to 3,123 s each on 16 vCPUs (AMD EPYC, AMD EPYC 9755, Intel Xeon).", "a search for resting places and paths, by the learned potential PET-MAD-S 1.6 (48 atoms): 616 s on 8 vCPUs (AMD EPYC).", "r²SCAN+rVV10 climbing elastic band in our DFT code, with a search for lower electronic states at its top (48 atoms): 3,350 s on 16 vCPUs (Intel Xeon).", "single points in our DFT code, with searches for lower electronic states, by r²SCAN+rVV10, rev-vdW-DF2, RPBE, 5 runs (1 to 48 atoms): 162 to 14,454 s each on 16 vCPUs (AMD EPYC, Intel Xeon).", "HSE06+rVV10 single point in our DFT code, started from r²SCAN+rVV10's, with searches for lower electronic states, 3 runs (48 atoms): 33 to 118 s each on one H100.", "single points in our DFT code, with searches for lower electronic states, by r²SCAN+rVV10 (47 atoms): 117 s on 16 vCPUs (AMD EPYC).", "HSE06+rVV10 single point in our DFT code, started from r²SCAN+rVV10's, with searches for lower electronic states, 2 runs (1 to 47 atoms): 23 to 42 s each on one H200.", "r²SCAN+rVV10 single points of the free atom in our DFT code, from 2 starts of its spin, with searches for lower electronic states (1 atoms): 319 s on 8 vCPUs (Intel Xeon).", "rev-vdW-DF2 single points of the free atom in our DFT code, from 2 starts of its spin, with searches for lower electronic states (1 atoms): 199 s on 8 vCPUs (AMD EPYC).", "RPBE single points of the free atom in our DFT code, from 2 starts of its spin, with searches for lower electronic states (1 atoms): 49 s on 8 vCPUs (AMD EPYC).", "HSE06+rVV10 single points of the free atom in our DFT code, from 2 starts of its spin, with searches for lower electronic states (1 atoms): 359 s on 8 vCPUs (AMD EPYC).", "r²SCAN+rVV10 relaxation of the solid metal in our DFT code (2 atoms): 12 s on 8 vCPUs (AMD EPYC)."]}